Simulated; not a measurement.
{"formula": "LaPdAuIn", "space_group": "R3m", "property": "Mössbauer parameters", "of": {"nucleus": "197Au"}, "method": {"name": "r²SCAN", "program": "dft", "known_error": "Those of linear gold(I) were 11 to 38% too small, and those of square-planar gold(III) up to 1.9 mm/s off, most of all where the measured one is near zero."}, "notes": ["Spin–orbit coupling is left out, which can move the gradients at and beside Au and In. In our tests it moved some heavy elements' by next to nothing, and Bi's in Bi₂Se₃ by over half.", "The line was fitted to shifts from −1.47 to +2.45 mm/s, so one outside that range may be further off."], "values": {"sites": {"Au": {"isomer_shift_mm_per_s": null, "quadrupole_splitting_mm_per_s": 1.31, "Vzz_1e21_V_per_m2": 12.4, "asymmetry": 0, "Vzz_axis": "along c (towards a neighbouring La)"}}}, "structure": {"cell": {"a": 4.751, "c": 14.229}, "sites": [["La", "3a", 0, 0, 0], ["Pd", "3a", 0, 0, 0.2071], ["Au", "3a", 0, 0, 0.7791], ["In", "3a", 0, 0, 0.5183]], "relaxed_in": "r²SCAN", "starting_structure": "a calculated one from the Alexandria database"}, "ground_state": {"method": "r²SCAN", "program": "dft", "energy_above_hull_meV_per_atom": 44, "magnetic_order": "none"}, "notes_on_the_results": {"notes": ["The parameters are for atoms at rest. Velocities are for the γ ray of 77.3 keV. The splitting has the sign of eQVzz, for the ground level's tabulated quadrupole moment Q of +547 mb (Stone, IAEA, INDC(NDS)-0833, 2021).", "At Au the isomer shift comes out as +4.90 mm/s.", "By Löwdin's projections in the DFT code, Au's d orbitals hold 9.60 electrons, and dxy + dx²−y² − (dxz + dyz)/2 − dz² is −0.01, with z along the axis of Vzz. These counts move charge from anions to cations, so they compare only between sites with like neighbours, and to about 0.03 electron. A positive imbalance makes Vzz more positive, but uneven p orbitals, which aren't counted, often outweigh it.", "The isomer shift is against a source in Pt, from the density at the nucleus by a straight line that is fitted to the measured shifts of 12 sites. It misses those by nearly a fifth of their range, so the shift isn't given as a value."]}, "run_times": {"this_property": ["r²SCAN single point with electric field gradients (4 atoms, 12,096 k-points): 2.1 min on 4 vCPUs (Intel Xeon).", "r²SCAN single point with electric field gradients on a coarser k-mesh as a check (4 atoms, 17×17×17 k-mesh): 76 s on 4 vCPUs (Intel Xeon).", "r²SCAN single point (4 atoms, 14×14×14 k-mesh): 46 s on 4 vCPUs (AMD EPYC).", "Together these used 17 vCPU-minutes."]}}